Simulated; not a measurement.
{"formula": "CaCuF5", "space_group": "C2/c", "property": "refractive index and optical absorption", "method": {"name": "r²SCAN by independent particles, moved to HSE06's gap, without excitons, local fields, phonons or spin–orbit coupling", "program": "dft", "known_error": "We have no test on magnets, and in our tests on 54 other crystals with direct gaps over 1.2 eV, it missed the refractive index measured below the gap by 3% on average."}, "notes": ["The onsets share the error of HSE06's gap. In our tests on 44 magnetic insulators of 3d metals, HSE06 missed the measured gap, mostly an edge of absorption, by 0.7 eV on average, and was usually too wide.", "The remaining notes are on the crystal's structure and ground state.", "r²SCAN can choose the wrong magnetic order, or give one to a crystal that really has none."], "caution": "Some of these results are doubtful; see the notes after them.", "structure": {"cell": {"a": 8.902, "b": 6.374, "c": 7.491, "beta": 114.99}, "sites": [["Ca", "4e", 0, 0.454, 0.25], ["Cu", "4a", 0, 0, 0], ["F", "4e", 0, 0.0663, 0.25], ["F", "8f", 0.0132, 0.293, 0.9747], ["F", "8f", 0.2278, 0.0221, 0.6173]], "relaxed_in": "r²SCAN", "starting_structure": "a calculated one from the Materials Project"}, "values": {"refractive_index_at_long_wavelengths": 1.61, "electronic_permittivity": 2.6, "refractive_index_at_589_nm": 1.66, "refractive_index_at_589_nm_by_polarisation": {"perpendicular to the bc plane": 1.61, "along b": 1.62, "along c": 1.76}, "birefringence_at_long_wavelengths": 0.109, "birefringence_at_589_nm": 0.154, "abbe_number": 15, "onset_of_direct_absorption_at_1_per_μm_eV": 3.6, "onset_above_band_gap_eV": 0.01, "onset_of_direct_absorption_at_10_per_μm_eV": 4.2, "direct_absorption_at_589_nm_per_μm": 0, "efficiency_of_an_ideal_solar_cell_0.5_μm_thick_by_direct_absorption_percent": 0.9}, "ground_state": {"method": "r²SCAN", "program": "dft", "energy_above_hull_meV_per_atom": 9, "magnetic_order": "antiferromagnetic"}, "notes_on_the_results": {"notes": ["Every transition is moved up by 2.16 eV, which makes the least direct gap 3.59 eV, as in HSE06. That is also its band gap.", "The transition across r²SCAN's least direct gap is weak: its Kane energy 2|p|²/m is 0.09 eV, as a mean over polarisations. That is summed over the 2 transitions within about 0.03 eV of the lowest. No transition at that point up to 3.0 eV higher has a mean Kane energy of 1 eV.", "Some polarisation reaches 1 per μm at 3.59 eV, and at 3.82 eV all of them do, a spread of 0.24 eV. The first polarisation lies along c and the last perpendicular to the bc plane, 89° apart.", "Up to 11 eV, the mean ε₂, smoothed by 0.1 eV, has 6 peaks, of which the lowest in energy and the most prominent are 0.77 at 3.8 eV, 2.7 at 4.3 eV, 2.4 at 6.0 eV and 2.0 at 6.8 eV.", "The shift exceeds the gap that it corrects, so the strength of the absorption near the edge is uncertain. Where that absorption is strong, the index is uncertain too, even at long wavelengths. In a magnet one shift for all transitions is crude, and those within an ion's own shell, which colour many such crystals, are missing.", "The remaining notes are on the crystal's structure and ground state.", "Without a U, the gap in r²SCAN of a compound with moments on an open d shell can be several times too narrow."]}, "run_times": {"this_property": ["HSE06 single point with band energies (28 atoms, 24 k-points, bands at 9 k-points, spin-polarised): 1.7 min on 16 vCPUs (AMD EPYC).", "r²SCAN single point with independent-particle optics (28 atoms, 120 k-points, 60-point k-mesh for the optics, 231 bands, k·p interpolation between the k-points, spin-polarised): 2.1 min on 16 vCPUs (AMD EPYC).", "r²SCAN single point with independent-particle optics (28 atoms, 120 k-points, 1 k-point for the optics, 56 empty bands, spin-polarised): 70 s on 16 vCPUs (AMD EPYC).", "Together these used 79 vCPU-minutes."]}}